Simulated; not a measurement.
{"material": "amorphous Ba₀.₉Ti₀.₁O₁.₁ on GaN", "family": "amorphous insulators on GaN and silicon carbide", "design": {"channel": "GaN", "host": "Ba", "guest": "Ti", "share": 0.1, "nitrogen": 0}, "what": "one periodic stack of amorphous Ba₀.₉Ti₀.₁O₁.₁ and GaN(0001), with two interfaces", "formula": "Ba41Ga120Ti5H18N120O60", "method": "Quenched from the melt with the learned potential PET-MAD, and partly relaxed in r²SCAN with the channel's inner planes held. The barriers use this stack's line-up, HSE06 edges for the channel, and dielectric-dependent PBE0 edges for the vibrating glass. The channel is two mirrored halves, whose backs are capped with hydrogen and face each other across a gap.", "check_against_measurements": {"summary": "Barriers for holes were compared with 18 photoemission values from three groups, mostly of simple oxides on GaN. A change of insulator within one group's values was 0.63 eV off, against 1.03 eV for predicting no change, but among the metal oxides alone it was hardly better than predicting no change. Barriers for electrons failed the same check (1.6 eV off, no better than no change), and oxynitrides, the interface's own dipole and the other properties are unchecked.", "properties": {"barrier for holes": {"bar": "missed, with an error in a change of 0.63 eV, where 0.5 was allowed and predicting no change gives 1.03", "least_change_taken_as_resolved": "0.65 eV"}}, "failed": {"barrier for electrons": "an error in a change of 1.63 eV, against a bar of 0.50 and 1.60 for predicting no change"}}, "known_limit": "Against 12 measured cases on GaN and SiC, ten of this method's conduction edges were within about 0.8 eV, as often high as low. MgO's was about 3 eV too low, and that of an oxide of Al and Ti 1.5 eV too high. So a change in the barrier for electrons between insulators was no better than predicting none.", "caveats": ["By our own rule, a cell is partly crystallised if its cations' strongest Bragg peak is over half a perfect crystal's. Glassy ones have 0.15 to 0.4 of it, and some lie between.", "The hybrid's gaps of these glasses can miss those of real films by about 2 eV either way. Silica's is 9.9 eV against a measured 8.9 (Afanas'ev and Stesmans, 2000), and MgO's barriers on GaN are 2.3 eV for holes and 0.1 for electrons, against a measured 1.2 and 2.8 (Supardan and colleagues, 2019)."], "quench_ps": 13.8, "partly_crystallised": false, "strongest_bragg_peak_of_the_cations": 0.305, "barriers_ev": {"electrons": 0.77, "holes": 0.241}, "r2scan_gap_at_one_k_point_ev": 1.866, "largest_force_left_ev_angstrom": 0.3, "structure_from_learned_potential": {"lattice_angstrom": [[9.567, 5.524, 0.0], [-9.567, 5.524, 0.0], [0.0, 0.0, 53.954]], "sites_fractional": [["Ga", 0.0009, 0.4963, 0.5202], ["Ga", 0.1606, 0.8295, 0.5191], ["Ga", 0.0061, 0.0106, 0.5234], ["Ga", 0.1736, 0.3391, 0.5217], ["Ga", 0.3396, 0.6726, 0.5209], ["Ga", 0.3492, 0.1624, 0.5179], ["Ga", 0.5019, 0.4958, 0.5205], ["Ga", 0.6704, 0.8426, 0.522], ["Ga", 0.493, 0.017, 0.5177], ["Ga", 0.6617, 0.3299, 0.5122], ["Ga", 0.829, 0.6688, 0.5223], ["Ga", 0.8267, 0.1681, 0.521], ["N", 0.1663, 0.6638, 0.5085], ["N", 0.3202, 0.9889, 0.5051], ["N", 0.1787, 0.1713, 0.5099], ["N", 0.339, 0.5062, 0.5089], ["N", 0.5017, 0.8457, 0.5097], ["N", 0.4996, 0.3344, 0.5051], ["N", 0.6646, 0.6703, 0.5092], ["N", 0.8384, 0.0068, 0.5094], ["N", 0.6666, 0.1668, 0.5055], ["N", 0.8332, 0.5003, 0.5091], ["N", 0.9956, 0.8359, 0.5096], ["N", 0.0007, 0.3308, 0.5089], ["Ga", 0.1675, 0.6666, 0.4721], ["Ga", 0.3314, 0.9983, 0.4701], ["Ga", 0.1674, 0.1668, 0.4729], ["Ga", 0.3338, 0.5006, 0.4725], ["Ga", 0.5006, 0.8344, 0.4726], ["Ga", 0.4981, 0.3339, 0.4698], ["Ga", 0.6664, 0.6675, 0.4728], ["Ga", 0.8344, 0.0006, 0.4729], ["Ga", 0.6674, 0.1649, 0.47], ["Ga", 0.8358, 0.5028, 0.4716], ["Ga", 0.9992, 0.8346, 0.4728], ["Ga", 0.0002, 0.3325, 0.4725], ["N", 0.0, 0.5, 0.46], ["N", 0.1667, 0.8333, 0.46], ["N", 0.0, 0.0, 0.46], ["N", 0.1667, 0.3333, 0.46], ["N", 0.3333, 0.6667, 0.46], ["N", 0.3333, 0.1667, 0.46], ["N", 0.5, 0.5, 0.46], ["N", 0.6667, 0.8333, 0.46], ["N", 0.5, 0.0, 0.46], ["N", 0.6667, 0.3333, 0.46], ["N", 0.8333, 0.6667, 0.46], ["N", 0.8333, 0.1667, 0.46], ["Ga", 0.0, 0.5, 0.4238], ["Ga", 0.1667, 0.8333, 0.4238], ["Ga", 0.0, 0.0, 0.4238], ["Ga", 0.1667, 0.3333, 0.4238], ["Ga", 0.3333, 0.6667, 0.4238], ["Ga", 0.3333, 0.1667, 0.4238], ["Ga", 0.5, 0.5, 0.4238], ["Ga", 0.6667, 0.8333, 0.4238], ["Ga", 0.5, 0.0, 0.4238], ["Ga", 0.6667, 0.3333, 0.4238], ["Ga", 0.8333, 0.6667, 0.4238], ["Ga", 0.8333, 0.1667, 0.4238], ["N", 0.1667, 0.6667, 0.4119], ["N", 0.3333, 1.0, 0.4119], ["N", 0.1667, 0.1667, 0.4119], ["N", 0.3333, 0.5, 0.4119], ["N", 0.5, 0.8333, 0.4119], ["N", 0.5, 0.3333, 0.4119], ["N", 0.6667, 0.6667, 0.4119], ["N", 0.8333, 1.0, 0.4119], ["N", 0.6667, 0.1667, 0.4119], ["N", 0.8333, 0.5, 0.4119], ["N", 0.0, 0.8333, 0.4119], ["N", 1.0, 0.3333, 0.4119], ["Ga", 0.1667, 0.6667, 0.3756], ["Ga", 0.3333, 1.0, 0.3756], ["Ga", 0.1667, 0.1667, 0.3756], ["Ga", 0.3333, 0.5, 0.3756], ["Ga", 0.5, 0.8333, 0.3756], ["Ga", 0.5, 0.3333, 0.3756], ["Ga", 0.6667, 0.6667, 0.3756], ["Ga", 0.8333, 1.0, 0.3756], ["Ga", 0.6667, 0.1667, 0.3756], ["Ga", 0.8333, 0.5, 0.3756], ["Ga", 0.0, 0.8333, 0.3756], ["Ga", 1.0, 0.3333, 0.3756], ["N", 0.0, 0.5, 0.3638], ["N", 0.1667, 0.8333, 0.3638], ["N", 0.0, 0.0, 0.3638], ["N", 0.1667, 0.3333, 0.3638], ["N", 0.3333, 0.6667, 0.3638], ["N", 0.3333, 0.1667, 0.3638], ["N", 0.5, 0.5, 0.3638], ["N", 0.6667, 0.8333, 0.3638], ["N", 0.5, 0.0, 0.3638], ["N", 0.6667, 0.3333, 0.3638], ["N", 0.8333, 0.6667, 0.3638], ["N", 0.8333, 0.1667, 0.3638], ["Ga", 0.0, 0.5, 0.3275], ["Ga", 0.1667, 0.8333, 0.3275], ["Ga", 0.0, 0.0, 0.3275], ["Ga", 0.1667, 0.3333, 0.3275], ["Ga", 0.3333, 0.6667, 0.3275], ["Ga", 0.3333, 0.1667, 0.3275], ["Ga", 0.5, 0.5, 0.3275], ["Ga", 0.6667, 0.8333, 0.3275], ["Ga", 0.5, 0.0, 0.3275], ["Ga", 0.6667, 0.3333, 0.3275], ["Ga", 0.8333, 0.6667, 0.3275], ["Ga", 0.8333, 0.1667, 0.3275], ["N", 0.1667, 0.6667, 0.3156], ["N", 0.3333, 1.0, 0.3156], ["N", 0.1667, 0.1667, 0.3156], ["N", 0.3333, 0.5, 0.3156], ["N", 0.5, 0.8333, 0.3156], ["N", 0.5, 0.3333, 0.3156], ["N", 0.6667, 0.6667, 0.3156], ["N", 0.8333, 1.0, 0.3156], ["N", 0.6667, 0.1667, 0.3156], ["N", 0.8333, 0.5, 0.3156], ["N", 0.0, 0.8333, 0.3156], ["N", 1.0, 0.3333, 0.3156], ["H", 0.3333, 1.0, 0.2967], ["H", 0.1667, 0.1667, 0.2967], ["H", 0.3333, 0.5, 0.2967], ["H", 0.5, 0.8333, 0.2967], ["H", 0.6667, 0.6667, 0.2967], ["H", 0.6667, 0.1667, 0.2967], ["H", 0.8333, 0.5, 0.2967], ["H", 0.0, 0.8333, 0.2967], ["H", 1.0, 0.3333, 0.2967], ["Ga", 0.0033, 0.4994, 0.0111], ["Ga", 0.1676, 0.8323, 0.9973], ["Ga", 1.0, 0.9991, 0.9975], ["Ga", 0.1669, 0.3305, 0.9973], ["Ga", 0.3334, 0.6591, 0.9978], ["Ga", 0.3502, 0.1724, 0.9975], ["Ga", 0.5114, 0.5035, 0.996], ["Ga", 0.6733, 0.8488, 0.998], ["Ga", 0.4935, 0.9924, 0.008], ["Ga", 0.6838, 0.3278, 0.0019], ["Ga", 0.838, 0.6607, 0.9976], ["Ga", 0.8279, 0.1792, 0.0015], ["N", 0.1718, 0.6685, 0.0121], ["N", 0.3293, 0.9978, 0.0121], ["N", 0.1747, 0.1661, 0.0094], ["N", 0.3379, 0.4951, 0.0102], ["N", 0.4973, 0.8265, 0.0119], ["N", 0.5161, 0.3392, 0.0105], ["N", 0.6742, 0.6761, 0.0093], ["N", 0.8397, 0.0132, 0.0111], ["N", 0.6581, 0.1561, 0.0155], ["N", 0.8356, 0.4993, 0.0143], ["N", 0.0011, 0.8315, 0.0105], ["N", 0.0035, 0.3316, 0.0135], ["Ga", 0.1719, 0.6717, 0.0488], ["Ga", 0.3302, 0.0004, 0.0486], ["Ga", 0.1676, 0.1662, 0.0465], ["Ga", 0.3342, 0.4985, 0.0467], ["Ga", 0.5003, 0.8299, 0.0486], ["Ga", 0.5012, 0.3347, 0.0471], ["Ga", 0.6674, 0.6675, 0.0464], ["Ga", 0.8346, 0.0009, 0.0474], ["Ga", 0.667, 0.1668, 0.0507], ["Ga", 0.8306, 0.5009, 0.05], ["Ga", 0.9997, 0.833, 0.0468], ["Ga", 0.0012, 0.3296, 0.0496], ["N", 0.0, 0.5, 0.06], ["N", 0.1667, 0.8333, 0.06], ["N", 0.0, 0.0, 0.06], ["N", 0.1667, 0.3333, 0.06], ["N", 0.3333, 0.6667, 0.06], ["N", 0.3333, 0.1667, 0.06], ["N", 0.5, 0.5, 0.06], ["N", 0.6667, 0.8333, 0.06], ["N", 0.5, 0.0, 0.06], ["N", 0.6667, 0.3333, 0.06], ["N", 0.8333, 0.6667, 0.06], ["N", 0.8333, 0.1667, 0.06], ["Ga", 0.0, 0.5, 0.0963], ["Ga", 0.1667, 0.8333, 0.0963], ["Ga", 0.0, 0.0, 0.0963], ["Ga", 0.1667, 0.3333, 0.0963], ["Ga", 0.3333, 0.6667, 0.0963], ["Ga", 0.3333, 0.1667, 0.0963], ["Ga", 0.5, 0.5, 0.0963], ["Ga", 0.6667, 0.8333, 0.0963], ["Ga", 0.5, 0.0, 0.0963], ["Ga", 0.6667, 0.3333, 0.0963], ["Ga", 0.8333, 0.6667, 0.0963], ["Ga", 0.8333, 0.1667, 0.0963], ["N", 0.1667, 0.6667, 0.1081], ["N", 0.3333, 1.0, 0.1081], ["N", 0.1667, 0.1667, 0.1081], ["N", 0.3333, 0.5, 0.1081], ["N", 0.5, 0.8333, 0.1081], ["N", 0.5, 0.3333, 0.1081], ["N", 0.6667, 0.6667, 0.1081], ["N", 0.8333, 1.0, 0.1081], ["N", 0.6667, 0.1667, 0.1081], ["N", 0.8333, 0.5, 0.1081], ["N", 0.0, 0.8333, 0.1081], ["N", 1.0, 0.3333, 0.1081], ["Ga", 0.1667, 0.6667, 0.1444], ["Ga", 0.3333, 1.0, 0.1444], ["Ga", 0.1667, 0.1667, 0.1444], ["Ga", 0.3333, 0.5, 0.1444], ["Ga", 0.5, 0.8333, 0.1444], ["Ga", 0.5, 0.3333, 0.1444], ["Ga", 0.6667, 0.6667, 0.1444], ["Ga", 0.8333, 1.0, 0.1444], ["Ga", 0.6667, 0.1667, 0.1444], ["Ga", 0.8333, 0.5, 0.1444], ["Ga", 0.0, 0.8333, 0.1444], ["Ga", 1.0, 0.3333, 0.1444], ["N", 0.0, 0.5, 0.1563], ["N", 0.1667, 0.8333, 0.1563], ["N", 0.0, 0.0, 0.1563], ["N", 0.1667, 0.3333, 0.1563], ["N", 0.3333, 0.6667, 0.1563], ["N", 0.3333, 0.1667, 0.1563], ["N", 0.5, 0.5, 0.1563], ["N", 0.6667, 0.8333, 0.1563], ["N", 0.5, 0.0, 0.1563], ["N", 0.6667, 0.3333, 0.1563], ["N", 0.8333, 0.6667, 0.1563], ["N", 0.8333, 0.1667, 0.1563], ["Ga", 0.0, 0.5, 0.1925], ["Ga", 0.1667, 0.8333, 0.1925], ["Ga", 0.0, 0.0, 0.1925], ["Ga", 0.1667, 0.3333, 0.1925], ["Ga", 0.3333, 0.6667, 0.1925], ["Ga", 0.3333, 0.1667, 0.1925], ["Ga", 0.5, 0.5, 0.1925], ["Ga", 0.6667, 0.8333, 0.1925], ["Ga", 0.5, 0.0, 0.1925], ["Ga", 0.6667, 0.3333, 0.1925], ["Ga", 0.8333, 0.6667, 0.1925], ["Ga", 0.8333, 0.1667, 0.1925], ["N", 0.1667, 0.6667, 0.2044], ["N", 0.3333, 1.0, 0.2044], ["N", 0.1667, 0.1667, 0.2044], ["N", 0.3333, 0.5, 0.2044], ["N", 0.5, 0.8333, 0.2044], ["N", 0.5, 0.3333, 0.2044], ["N", 0.6667, 0.6667, 0.2044], ["N", 0.8333, 1.0, 0.2044], ["N", 0.6667, 0.1667, 0.2044], ["N", 0.8333, 0.5, 0.2044], ["N", 0.0, 0.8333, 0.2044], ["N", 1.0, 0.3333, 0.2044], ["H", 0.3333, 1.0, 0.2233], ["H", 0.1667, 0.1667, 0.2233], ["H", 0.3333, 0.5, 0.2233], ["H", 0.5, 0.8333, 0.2233], ["H", 0.6667, 0.6667, 0.2233], ["H", 0.6667, 0.1667, 0.2233], ["H", 0.8333, 0.5, 0.2233], ["H", 0.0, 0.8333, 0.2233], ["H", 1.0, 0.3333, 0.2233], ["O", 0.3072, 0.8273, 0.6851], ["O", 0.2654, 0.0123, 0.7595], ["Ba", 0.4534, 0.6866, 0.7004], ["Ba", 0.5395, 0.9594, 0.5754], ["O", 0.8444, 0.0334, 0.72], ["Ba", 0.2349, 0.2749, 0.8637], ["O", 0.1219, 0.3266, 0.9646], ["O", 0.78, 0.352, 0.6164], ["O", 0.6325, 0.1233, 0.8424], ["O", 0.1084, 0.1739, 0.7668], ["O", 0.5455, 0.3102, 0.7361], ["Ba", 0.9479, 0.592, 0.6329], ["O", 0.8691, 0.791, 0.8952], ["O", 0.1817, 0.3506, 0.5553], ["Ba", 0.8786, 0.2307, 0.6524], ["O", 0.4021, 0.1713, 0.9653], ["O", 0.7827, 0.1887, 0.5533], ["O", 0.4656, 0.2258, 0.6721], ["O", 0.8204, 0.6525, 0.5559], ["O", 0.5709, 0.6583, 0.7394], ["Ba", 0.6839, 0.405, 0.6986], ["Ba", 0.5892, 0.3693, 0.8375], ["O", 0.4476, 0.5021, 0.8552], ["Ba", 0.1838, 0.9043, 0.826], ["Ba", 0.861, 0.5961, 0.7634], ["Ti", 0.1693, 0.6664, 0.5668], ["O", 0.8295, 0.4575, 0.8594], ["O", 0.8155, 0.2614, 0.7003], ["Ba", 0.9329, 0.4443, 0.8195], ["O", 0.962, 0.4365, 0.9143], ["Ba", 0.9855, 0.1198, 0.812], ["O", 0.7106, 0.3996, 0.7938], ["Ti", 0.1194, 0.0358, 0.75], ["O", 0.004, 0.9837, 0.8504], ["O", 0.0112, 0.5076, 0.5552], ["Ba", 0.4503, 0.9815, 0.6518], ["Ba", 0.9762, 0.2279, 0.579], ["Ba", 0.8156, 0.2463, 0.8827], ["O", 0.5855, 0.0125, 0.7314], ["Ba", 0.722, 0.8874, 0.7587], ["Ba", 0.3412, 0.4914, 0.9358], ["O", 0.0255, 0.0397, 0.5573], ["Ba", 0.4132, 0.0092, 0.8748], ["Ba", 0.0279, 0.3152, 0.7354], ["O", 0.9755, 0.9823, 0.9639], ["O", 0.7816, 0.6803, 0.6142], ["Ba", 0.6292, 0.7274, 0.8736], ["Ba", 0.9842, 0.8367, 0.5828], ["Ba", 0.0105, 0.6454, 0.8856], ["Ba", 0.4769, 0.8856, 0.9405], ["Ba", 0.2447, 0.768, 0.7655], ["Ba", 0.6298, 0.3264, 0.9425], ["Ba", 0.5737, 0.4389, 0.6387], ["Ba", 0.2279, 0.2716, 0.6768], ["Ba", 0.3826, 0.0592, 0.7123], ["O", 0.8378, 0.6032, 0.9658], ["Ba", 0.9383, 0.8911, 0.6952], ["O", 0.6744, 0.9073, 0.966], ["Ba", 0.7462, 0.3989, 0.5719], ["O", 0.3896, 0.4109, 0.61], ["O", 0.889, 0.6334, 0.6778], ["Ti", 0.5972, 0.9877, 0.8197], ["O", 0.7386, 0.0636, 0.7959], ["O", 0.338, 0.6895, 0.556], ["O", 0.3554, 0.155, 0.8452], ["O", 0.5826, 0.8362, 0.8349], ["O", 0.4657, 0.1343, 0.5435], ["Ti", 0.7181, 0.0719, 0.707], ["O", 0.4297, 0.923, 0.8028], ["Ba", 0.5915, 0.6443, 0.5801], ["O", 0.1011, 0.4516, 0.6543], ["O", 0.184, 0.8259, 0.9639], ["Ti", 0.0067, 0.9613, 0.8842], ["O", 0.5247, 0.7238, 0.9151], ["O", 0.3196, 0.6535, 0.9643], ["O", 0.5964, 0.1329, 0.9111], ["O", 0.6671, 0.8586, 0.5555], ["O", 0.2569, 0.4315, 0.7134], ["O", 0.0656, 0.6822, 0.7961], ["O", 0.5402, 0.8684, 0.6177], ["Ba", 0.4059, 0.4121, 0.75], ["O", 0.0984, 0.3451, 0.8319], ["Ba", 0.1859, 0.0186, 0.9406], ["Ba", 0.7163, 0.8368, 0.6425], ["O", 0.7854, 0.2813, 0.9754], ["O", 0.168, 0.9636, 0.8923], ["O", 0.527, 0.5051, 0.9622], ["O", 0.0057, 0.1067, 0.9007], ["Ba", 0.9064, 0.1492, 0.9425], ["Ba", 0.3149, 0.2478, 0.5746], ["Ba", 0.3181, 0.5835, 0.6277], ["O", 0.1595, 0.0836, 0.7168], ["O", 0.1704, 0.8215, 0.5538], ["O", 0.2228, 0.7486, 0.8553], ["O", 0.5099, 0.6081, 0.6601], ["Ba", 0.0887, 0.5977, 0.6935], ["O", 0.159, 0.6825, 0.5992], ["Ba", 0.5672, 0.1703, 0.7726], ["O", 0.648, 0.9829, 0.6775], ["Ba", 0.3216, 0.6249, 0.832], ["Ba", 0.0387, 0.5484, 0.9543], ["Ba", 0.7479, 0.7477, 0.9422], ["O", 0.9553, 0.8711, 0.7513], ["O", 0.9791, 0.0666, 0.6602], ["O", 0.5094, 0.4406, 0.5522], ["O", 0.0393, 0.5568, 0.7406]]}, "structure_after_r2scan": {"lattice_angstrom": [[9.567, 5.524, 0.0], [-9.567, 5.524, 0.0], [0.0, 0.0, 53.954]], "sites_fractional": [["Ga", 0.0008, 0.4956, 0.5202], ["Ga", 0.1581, 0.8305, 0.5202], ["Ga", 0.0055, 0.0114, 0.5232], ["Ga", 0.1749, 0.3396, 0.5217], ["Ga", 0.3364, 0.6729, 0.5213], ["Ga", 0.3516, 0.1621, 0.5183], ["Ga", 0.5004, 0.4916, 0.5211], ["Ga", 0.6703, 0.8357, 0.523], ["Ga", 0.4929, 0.0151, 0.5187], ["Ga", 0.6662, 0.3308, 0.5113], ["Ga", 0.828, 0.6634, 0.5211], ["Ga", 0.8275, 0.1651, 0.5218], ["N", 0.1653, 0.6654, 0.5088], ["N", 0.3201, 0.9875, 0.5056], ["N", 0.1806, 0.1718, 0.5099], ["N", 0.3398, 0.5078, 0.509], ["N", 0.5027, 0.8444, 0.5105], ["N", 0.5016, 0.3328, 0.5052], ["N", 0.6624, 0.6653, 0.5089], ["N", 0.8355, 0.0029, 0.5095], ["N", 0.6668, 0.1647, 0.5059], ["N", 0.8362, 0.4993, 0.5078], ["N", 0.9942, 0.8356, 0.5095], ["N", 0.0006, 0.3293, 0.5091], ["Ga", 0.1673, 0.6671, 0.4724], ["Ga", 0.3312, 0.9979, 0.4705], ["Ga", 0.1678, 0.167, 0.4731], ["Ga", 0.3342, 0.5012, 0.4727], ["Ga", 0.5009, 0.8345, 0.4732], ["Ga", 0.4981, 0.3339, 0.4699], ["Ga", 0.6658, 0.6669, 0.4728], ["Ga", 0.8338, 1.0, 0.4732], ["Ga", 0.6674, 0.1641, 0.4703], ["Ga", 0.8365, 0.503, 0.4712], ["Ga", 0.9993, 0.8348, 0.473], ["Ga", 0.0, 0.3322, 0.4727], ["N", 0.0, 0.5, 0.46], ["N", 0.1667, 0.8333, 0.46], ["N", 0.0, 0.0, 0.46], ["N", 0.1667, 0.3333, 0.46], ["N", 0.3333, 0.6667, 0.46], ["N", 0.3333, 0.1667, 0.46], ["N", 0.5, 0.5, 0.46], ["N", 0.6667, 0.8333, 0.46], ["N", 0.5, 0.0, 0.46], ["N", 0.6667, 0.3333, 0.46], ["N", 0.8333, 0.6667, 0.46], ["N", 0.8333, 0.1667, 0.46], ["Ga", 0.0, 0.5, 0.4238], ["Ga", 0.1667, 0.8333, 0.4238], ["Ga", 0.0, 0.0, 0.4238], ["Ga", 0.1667, 0.3333, 0.4238], ["Ga", 0.3333, 0.6667, 0.4238], ["Ga", 0.3333, 0.1667, 0.4238], ["Ga", 0.5, 0.5, 0.4238], ["Ga", 0.6667, 0.8333, 0.4238], ["Ga", 0.5, 0.0, 0.4238], ["Ga", 0.6667, 0.3333, 0.4238], ["Ga", 0.8333, 0.6667, 0.4238], ["Ga", 0.8333, 0.1667, 0.4238], ["N", 0.1667, 0.6667, 0.4119], ["N", 0.3333, 1.0, 0.4119], ["N", 0.1667, 0.1667, 0.4119], ["N", 0.3333, 0.5, 0.4119], ["N", 0.5, 0.8333, 0.4119], ["N", 0.5, 0.3333, 0.4119], ["N", 0.6667, 0.6667, 0.4119], ["N", 0.8333, 1.0, 0.4119], ["N", 0.6667, 0.1667, 0.4119], ["N", 0.8333, 0.5, 0.4119], ["N", 0.0, 0.8333, 0.4119], ["N", 1.0, 0.3333, 0.4119], ["Ga", 0.1667, 0.6667, 0.3756], ["Ga", 0.3333, 1.0, 0.3756], ["Ga", 0.1667, 0.1667, 0.3756], ["Ga", 0.3333, 0.5, 0.3756], ["Ga", 0.5, 0.8333, 0.3756], ["Ga", 0.5, 0.3333, 0.3756], ["Ga", 0.6667, 0.6667, 0.3756], ["Ga", 0.8333, 1.0, 0.3756], ["Ga", 0.6667, 0.1667, 0.3756], ["Ga", 0.8333, 0.5, 0.3756], ["Ga", 0.0, 0.8333, 0.3756], ["Ga", 1.0, 0.3333, 0.3756], ["N", 0.0, 0.5, 0.3638], ["N", 0.1667, 0.8333, 0.3638], ["N", 0.0, 0.0, 0.3638], ["N", 0.1667, 0.3333, 0.3638], ["N", 0.3333, 0.6667, 0.3638], ["N", 0.3333, 0.1667, 0.3638], ["N", 0.5, 0.5, 0.3638], ["N", 0.6667, 0.8333, 0.3638], ["N", 0.5, 0.0, 0.3638], ["N", 0.6667, 0.3333, 0.3638], ["N", 0.8333, 0.6667, 0.3638], ["N", 0.8333, 0.1667, 0.3638], ["Ga", 0.0, 0.5, 0.3275], ["Ga", 0.1667, 0.8333, 0.3275], ["Ga", 0.0, 0.0, 0.3275], ["Ga", 0.1667, 0.3333, 0.3275], ["Ga", 0.3333, 0.6667, 0.3275], ["Ga", 0.3333, 0.1667, 0.3275], ["Ga", 0.5, 0.5, 0.3275], ["Ga", 0.6667, 0.8333, 0.3275], ["Ga", 0.5, 0.0, 0.3275], ["Ga", 0.6667, 0.3333, 0.3275], ["Ga", 0.8333, 0.6667, 0.3275], ["Ga", 0.8333, 0.1667, 0.3275], ["N", 0.1667, 0.6667, 0.3156], ["N", 0.3333, 1.0, 0.3156], ["N", 0.1667, 0.1667, 0.3156], ["N", 0.3333, 0.5, 0.3156], ["N", 0.5, 0.8333, 0.3156], ["N", 0.5, 0.3333, 0.3156], ["N", 0.6667, 0.6667, 0.3156], ["N", 0.8333, 1.0, 0.3156], ["N", 0.6667, 0.1667, 0.3156], ["N", 0.8333, 0.5, 0.3156], ["N", 0.0, 0.8333, 0.3156], ["N", 1.0, 0.3333, 0.3156], ["H", 0.3333, 1.0, 0.2967], ["H", 0.1667, 0.1667, 0.2967], ["H", 0.3333, 0.5, 0.2967], ["H", 0.5, 0.8333, 0.2967], ["H", 0.6667, 0.6667, 0.2967], ["H", 0.6667, 0.1667, 0.2967], ["H", 0.8333, 0.5, 0.2967], ["H", 0.0, 0.8333, 0.2967], ["H", 1.0, 0.3333, 0.2967], ["Ga", 0.0011, 0.4993, 0.0098], ["Ga", 0.1662, 0.8342, 0.9974], ["Ga", 0.9978, 0.9997, 0.9976], ["Ga", 0.1653, 0.3304, 0.9968], ["Ga", 0.3303, 0.6593, 0.9978], ["Ga", 0.3499, 0.1733, 0.9975], ["Ga", 0.5093, 0.5045, 0.9961], ["Ga", 0.6707, 0.8499, 0.998], ["Ga", 0.4936, 0.9945, 0.0073], ["Ga", 0.681, 0.3287, 0.0011], ["Ga", 0.8363, 0.6636, 0.9976], ["Ga", 0.8262, 0.1798, 0.0014], ["N", 0.1692, 0.669, 0.012], ["N", 0.3291, 0.9988, 0.0122], ["N", 0.1736, 0.1667, 0.0093], ["N", 0.3356, 0.4955, 0.0101], ["N", 0.4951, 0.8273, 0.0119], ["N", 0.5149, 0.3408, 0.0106], ["N", 0.6725, 0.6775, 0.0094], ["N", 0.8379, 0.0137, 0.0113], ["N", 0.6574, 0.1584, 0.0153], ["N", 0.834, 0.5001, 0.0139], ["N", 0.9998, 0.8331, 0.0107], ["N", 0.0027, 0.3323, 0.0132], ["Ga", 0.171, 0.6711, 0.0485], ["Ga", 0.3303, 0.0004, 0.0484], ["Ga", 0.1675, 0.1664, 0.0462], ["Ga", 0.3339, 0.4984, 0.0465], ["Ga", 0.4999, 0.8302, 0.0484], ["Ga", 0.5014, 0.335, 0.047], ["Ga", 0.6672, 0.6679, 0.0463], ["Ga", 0.8345, 0.0012, 0.0474], ["Ga", 0.6667, 0.1669, 0.0504], ["Ga", 0.8306, 0.5009, 0.0495], ["Ga", 0.9995, 0.8333, 0.0468], ["Ga", 0.0014, 0.3303, 0.0492], ["N", 0.0, 0.5, 0.06], ["N", 0.1667, 0.8333, 0.06], ["N", 0.0, 0.0, 0.06], ["N", 0.1667, 0.3333, 0.06], ["N", 0.3333, 0.6667, 0.06], ["N", 0.3333, 0.1667, 0.06], ["N", 0.5, 0.5, 0.06], ["N", 0.6667, 0.8333, 0.06], ["N", 0.5, 0.0, 0.06], ["N", 0.6667, 0.3333, 0.06], ["N", 0.8333, 0.6667, 0.06], ["N", 0.8333, 0.1667, 0.06], ["Ga", 0.0, 0.5, 0.0963], ["Ga", 0.1667, 0.8333, 0.0963], ["Ga", 0.0, 0.0, 0.0963], ["Ga", 0.1667, 0.3333, 0.0963], ["Ga", 0.3333, 0.6667, 0.0963], ["Ga", 0.3333, 0.1667, 0.0963], ["Ga", 0.5, 0.5, 0.0963], ["Ga", 0.6667, 0.8333, 0.0963], ["Ga", 0.5, 0.0, 0.0963], ["Ga", 0.6667, 0.3333, 0.0963], ["Ga", 0.8333, 0.6667, 0.0963], ["Ga", 0.8333, 0.1667, 0.0963], ["N", 0.1667, 0.6667, 0.1081], ["N", 0.3333, 1.0, 0.1081], ["N", 0.1667, 0.1667, 0.1081], ["N", 0.3333, 0.5, 0.1081], ["N", 0.5, 0.8333, 0.1081], ["N", 0.5, 0.3333, 0.1081], ["N", 0.6667, 0.6667, 0.1081], ["N", 0.8333, 1.0, 0.1081], ["N", 0.6667, 0.1667, 0.1081], ["N", 0.8333, 0.5, 0.1081], ["N", 0.0, 0.8333, 0.1081], ["N", 1.0, 0.3333, 0.1081], ["Ga", 0.1667, 0.6667, 0.1444], ["Ga", 0.3333, 1.0, 0.1444], ["Ga", 0.1667, 0.1667, 0.1444], ["Ga", 0.3333, 0.5, 0.1444], ["Ga", 0.5, 0.8333, 0.1444], ["Ga", 0.5, 0.3333, 0.1444], ["Ga", 0.6667, 0.6667, 0.1444], ["Ga", 0.8333, 1.0, 0.1444], ["Ga", 0.6667, 0.1667, 0.1444], ["Ga", 0.8333, 0.5, 0.1444], ["Ga", 0.0, 0.8333, 0.1444], ["Ga", 1.0, 0.3333, 0.1444], ["N", 0.0, 0.5, 0.1563], ["N", 0.1667, 0.8333, 0.1563], ["N", 0.0, 0.0, 0.1563], ["N", 0.1667, 0.3333, 0.1563], ["N", 0.3333, 0.6667, 0.1563], ["N", 0.3333, 0.1667, 0.1563], ["N", 0.5, 0.5, 0.1563], ["N", 0.6667, 0.8333, 0.1563], ["N", 0.5, 0.0, 0.1563], ["N", 0.6667, 0.3333, 0.1563], ["N", 0.8333, 0.6667, 0.1563], ["N", 0.8333, 0.1667, 0.1563], ["Ga", 0.0, 0.5, 0.1925], ["Ga", 0.1667, 0.8333, 0.1925], ["Ga", 0.0, 0.0, 0.1925], ["Ga", 0.1667, 0.3333, 0.1925], ["Ga", 0.3333, 0.6667, 0.1925], ["Ga", 0.3333, 0.1667, 0.1925], ["Ga", 0.5, 0.5, 0.1925], ["Ga", 0.6667, 0.8333, 0.1925], ["Ga", 0.5, 0.0, 0.1925], ["Ga", 0.6667, 0.3333, 0.1925], ["Ga", 0.8333, 0.6667, 0.1925], ["Ga", 0.8333, 0.1667, 0.1925], ["N", 0.1667, 0.6667, 0.2044], ["N", 0.3333, 1.0, 0.2044], ["N", 0.1667, 0.1667, 0.2044], ["N", 0.3333, 0.5, 0.2044], ["N", 0.5, 0.8333, 0.2044], ["N", 0.5, 0.3333, 0.2044], ["N", 0.6667, 0.6667, 0.2044], ["N", 0.8333, 1.0, 0.2044], ["N", 0.6667, 0.1667, 0.2044], ["N", 0.8333, 0.5, 0.2044], ["N", 0.0, 0.8333, 0.2044], ["N", 1.0, 0.3333, 0.2044], ["H", 0.3333, 1.0, 0.2233], ["H", 0.1667, 0.1667, 0.2233], ["H", 0.3333, 0.5, 0.2233], ["H", 0.5, 0.8333, 0.2233], ["H", 0.6667, 0.6667, 0.2233], ["H", 0.6667, 0.1667, 0.2233], ["H", 0.8333, 0.5, 0.2233], ["H", 0.0, 0.8333, 0.2233], ["H", 1.0, 0.3333, 0.2233], ["O", 0.2541, 0.7701, 0.6818], ["O", 0.2056, 0.9498, 0.7589], ["Ba", 0.3936, 0.6464, 0.7011], ["Ba", 0.5562, 0.9602, 0.5763], ["O", 0.7866, 0.9945, 0.7226], ["Ba", 0.2057, 0.2584, 0.8626], ["O", 0.1202, 0.3224, 0.964], ["O", 0.7166, 0.3179, 0.6154], ["O", 0.6044, 0.049, 0.8481], ["O", 0.0799, 0.1411, 0.7664], ["O", 0.4746, 0.2626, 0.7333], ["Ba", 0.8936, 0.5583, 0.6314], ["O", 0.8308, 0.775, 0.8925], ["O", 0.1912, 0.3609, 0.555], ["Ba", 0.8164, 0.1821, 0.6524], ["O", 0.4049, 0.1707, 0.9657], ["O", 0.7846, 0.1787, 0.5543], ["O", 0.4084, 0.1732, 0.6703], ["O", 0.8093, 0.6268, 0.5538], ["O", 0.4728, 0.6326, 0.745], ["Ba", 0.6217, 0.3584, 0.6966], ["Ba", 0.5605, 0.3878, 0.8355], ["O", 0.415, 0.5018, 0.8578], ["Ba", 0.1691, 0.8871, 0.8224], ["Ba", 0.8557, 0.5845, 0.7664], ["Ti", 0.1561, 0.6702, 0.5675], ["O", 0.7924, 0.4264, 0.8555], ["O", 0.7581, 0.2188, 0.7005], ["Ba", 0.886, 0.3895, 0.8163], ["O", 0.9016, 0.4362, 0.9147], ["Ba", 0.9529, 0.0909, 0.8109], ["O", 0.672, 0.3809, 0.7924], ["Ti", 0.0693, 0.9897, 0.7502], ["O", 0.983, 0.9683, 0.8495], ["O", 0.008, 0.5043, 0.5551], ["Ba", 0.4046, 0.9399, 0.6508], ["Ba", 0.9939, 0.2817, 0.5806], ["Ba", 0.7832, 0.225, 0.8825], ["O", 0.5272, 0.9769, 0.7326], ["Ba", 0.6606, 0.8485, 0.7625], ["Ba", 0.3396, 0.4949, 0.9358], ["O", 0.0221, 0.0452, 0.5567], ["Ba", 0.3814, 0.0051, 0.8749], ["Ba", 0.9762, 0.2733, 0.7354], ["O", 0.9704, 0.9822, 0.9641], ["O", 0.7067, 0.6317, 0.6119], ["Ba", 0.5959, 0.7448, 0.8719], ["Ba", 0.9036, 0.8205, 0.5804], ["Ba", 0.965, 0.6283, 0.8811], ["Ba", 0.4643, 0.8899, 0.9414], ["Ba", 0.2331, 0.7234, 0.7643], ["Ba", 0.6364, 0.3319, 0.9401], ["Ba", 0.5105, 0.3891, 0.6363], ["Ba", 0.1773, 0.2176, 0.6768], ["Ba", 0.3247, 0.0087, 0.7116], ["O", 0.8376, 0.612, 0.9657], ["Ba", 0.8726, 0.8499, 0.6969], ["O", 0.6698, 0.9128, 0.9665], ["Ba", 0.7058, 0.3803, 0.5707], ["O", 0.3118, 0.3667, 0.6102], ["O", 0.8281, 0.5949, 0.6765], ["Ti", 0.5718, 0.9596, 0.8183], ["O", 0.7139, 0.0695, 0.7959], ["O", 0.3281, 0.6964, 0.5562], ["O", 0.3428, 0.1563, 0.8433], ["O", 0.5648, 0.7949, 0.8231], ["O", 0.464, 0.1278, 0.5445], ["Ti", 0.661, 0.0305, 0.7086], ["O", 0.4051, 0.9133, 0.8027], ["Ba", 0.5018, 0.6042, 0.5811], ["O", 0.0222, 0.4164, 0.6511], ["O", 0.1813, 0.8311, 0.9641], ["Ti", 0.9709, 0.9491, 0.8833], ["O", 0.5138, 0.7292, 0.9161], ["O", 0.3109, 0.6519, 0.9645], ["O", 0.5698, 0.1245, 0.9115], ["O", 0.6677, 0.8309, 0.5568], ["O", 0.1974, 0.3813, 0.7115], ["O", 0.0584, 0.6418, 0.7977], ["O", 0.5186, 0.8461, 0.6177], ["Ba", 0.3431, 0.3702, 0.7495], ["O", 0.0765, 0.323, 0.8297], ["Ba", 0.1838, 0.0262, 0.941], ["Ba", 0.669, 0.7862, 0.644], ["O", 0.7866, 0.285, 0.9753], ["O", 0.1348, 0.9652, 0.8939], ["O", 0.5241, 0.5099, 0.9625], ["O", 0.9521, 0.0897, 0.8981], ["Ba", 0.8946, 0.144, 0.9432], ["Ba", 0.2796, 0.2109, 0.5736], ["Ba", 0.2609, 0.5482, 0.6322], ["O", 0.1011, 0.0292, 0.7168], ["O", 0.1493, 0.8217, 0.5551], ["O", 0.207, 0.7502, 0.8563], ["O", 0.456, 0.5586, 0.6609], ["Ba", 0.026, 0.5546, 0.6927], ["O", 0.1366, 0.6586, 0.6001], ["Ba", 0.5223, 0.1462, 0.7717], ["O", 0.5932, 0.9333, 0.6797], ["Ba", 0.2828, 0.6059, 0.8318], ["Ba", 0.0298, 0.5575, 0.9525], ["Ba", 0.7367, 0.7477, 0.9411], ["O", 0.897, 0.8349, 0.7533], ["O", 0.9256, 0.0263, 0.6617], ["O", 0.4904, 0.4228, 0.5525], ["O", 0.0121, 0.5269, 0.7405]]}, "definitions": "The barrier for holes is the channel's valence edge less the insulator's, and that for electrons is the insulator's conduction edge less the channel's. By our own rule, the glass's valence edge passes over one filled level for every 20 anions, which in oxides usually puts it 0.2 to 0.7 eV under the highest, and with nitrogen can put it further. Its conduction edge passes over up to as many empty levels that are spread over fewer than ten atoms.", "run_times": ["r²SCAN and HSE06 on the channel's crystal (4 atoms): 11 s on 16 vCPUs (Intel Xeon).", "melt, quench and vibrations of the glass with PET-MAD, 6 runs (90 atoms): 730 to 1,107 s each on 4 vCPUs (AMD EPYC, Intel Xeon).", "r²SCAN relaxation of the glass in the DFT code, 6 runs (90 atoms): 217 to 2,051 s each on 16 vCPUs (Intel Xeon).", "levels of the glass in the DFT code, once with HSE06 and twice with dielectric-dependent PBE0, 6 runs (90 atoms): 488 to 1,690 s each on 16 vCPUs (Intel Xeon).", "melt and quench of the insulator on the channel with PET-MAD, 10 runs (274 atoms): 467 to 1,248 s each on 16 vCPUs (AMD EPYC, Intel Xeon).", "r²SCAN relaxation of the stack in the DFT code, 10 runs (364 atoms): 700 to 2,162 s each on 16 vCPUs (Intel Xeon)."]}